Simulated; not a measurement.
{"formula": "Mg2C3", "space_group": "C2/m", "property": "quasiparticle band gap", "method": {"name": "G₀W₀ from r²SCAN, without phonons or spin–orbit coupling", "program": "dft", "known_error": "In our tests on 44 semiconductors without heavy atoms, none an oxide, G₀W₀ from r²SCAN missed the measured band gap by 0.15 eV on average, and was more often too wide."}, "notes": ["Excitons absorb light below this gap: by some tens of meV in a covalent semiconductor, by up to several tenths of an eV in an oxide, and by 1 to 4 eV where molecular ions or separate groups, such as NO₂⁻ or VO₄³⁻, hold them.", "The DFT code gives the quasiparticle levels, and our own scripts extrapolate them in plane waves and k-points and interpolate them onto a denser mesh of k-points.", "Coordinates of k are in the reciprocal axes of the conventional cell."], "caution": "The crystal's structure or ground state is in some doubt; see the notes after the results.", "structure": {"cell": {"a": 4.773, "b": 4.678, "c": 5.012, "beta": 104.31}, "sites": [["Mg", "4i", 0.3083, 0, 0.6984], ["C", "2a", 0, 0, 0], ["C", "4i", 0.1957, 0, 0.2386]], "relaxed_in": "r²SCAN", "starting_structure": "a calculated one from the Materials Cloud three-dimensional crystals database, as copied in the data set Massive Atomic Diversity"}, "values": {"band_gap_eV": 2.79, "gap_type": "indirect", "valence_top_at": "zone-boundary point k = (0, 0, 0.5)", "conduction_bottom_at": "zone-boundary point k = (0, 1, 0)", "least_direct_gap_eV": 3.59, "least_direct_gap_at": "zone-boundary point k = (0.5, 0.5, −0.5)", "numerical_error_eV": 0.06, "quasiparticle_weight_at_valence_top": 0.77, "quasiparticle_weight_at_conduction_bottom": 0.8, "gap_between_the_same_states_in_r²SCAN_eV": 1.86, "gap_between_the_same_states_with_bare_exchange_eV": 7.5}, "ground_state": {"method": "r²SCAN", "program": "dft", "energy_above_hull_meV_per_atom": 112, "band_gap_eV": 1.86, "magnetic_order": "none"}, "notes_on_the_results": {"notes": ["On 144 k-points, with the screening and the empty bands cut off at 100 eV, G₀W₀'s gap is an unconverged 2.58 eV. Extrapolating the mesh, from 64 and 144 points, changes that by +0.02 eV. Extrapolating the basis, by runs with harder PAW files and cutoffs of up to 400 eV on a coarser mesh, and by a remainder that is fitted to higher cutoffs in small cells, changes it by +0.19 eV. The numerical error is about ±0.06 eV, mostly from the basis.", "The remaining notes are on the crystal's structure and ground state.", "Another structure of this formula, one from the Materials Project in space group Pnnm, lies 53 meV per atom below the crystal."]}, "run_times": {"this_property": ["G₀W₀@r²SCAN quasiparticle energies with their ground state, 6 runs (5 atoms): from 6 s (16 k-points, 139 bands, 100 eV screening cutoff) to 30 s (16 k-points, 1,001 bands, 400 eV screening cutoff) on 4 vCPUs, summing to 85 s.", "r²SCAN single point with band energies (5 atoms, 192 k-points, bands at 58 k-points): 3 s on 4 vCPUs (AMD EPYC 9R45).", "Together these used 5.9 vCPU-minutes."]}}